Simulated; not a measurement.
{"formula": "Ba2Pd6GaBi", "space_group": "C2/m", "property": "plasma frequency and Fermi velocity", "method": {"name": "r²SCAN", "program": "The DFT code and BoltzTraP2 26.3.1", "known_error": "In our tests on 28 metals, its plasma frequencies missed the measured ones by 13% in the median and were mostly too high, most of all in the magnets Fe and FeSn, at 1.7 and 2.6 times the measured."}, "notes": ["BoltzTraP2 interpolated the bands from 632 irreducible k-points. The sums over the Fermi surface are at 300 K, without spin–orbit coupling. The plasma frequency is Drude's, unscreened. All electrons are taken to have one mean free path λ, which isn't calculated. Correlations that make electrons heavier are left out."], "values": {"plasma_frequency_eV": 2.55, "rms_fermi_velocity_1e5_m_per_s": 3.52, "resistivity_times_mean_free_path_1e-16_ohm_m2": 29.4, "lowest_plasma_frequency_eV": 1.86, "highest_plasma_frequency_eV": 2.89, "resistivity_times_mean_free_path_along_best_axis_1e-16_ohm_m2": 23.6, "resistivity_times_mean_free_path_along_worst_axis_1e-16_ohm_m2": 48.5}, "structure": {"cell": {"a": 12.433, "b": 5.736, "c": 8.676, "beta": 130.39}, "sites": [["Ba", "4i", 0.2583, 0, 0.7154], ["Pd", "4i", 0.2438, 0, 0.1072], ["Pd", "8j", 0.0274, 0.2412, 0.7857], ["Ga", "2a", 0, 0, 0], ["Bi", "2d", 0, 0.5, 0.5]], "relaxed_in": "r²SCAN", "starting_structure": "a calculated one from the Alexandria database"}, "ground_state": {"method": "r²SCAN", "program": "dft", "energy_above_hull_meV_per_atom": 65, "magnetic_order": "none"}, "notes_on_the_results": {"notes": ["The plasma frequency is 2.89 eV along b, 2.78 at 8° from the normal to the ab plane and 1.86 at 8° from a, with a root mean square of 2.55. On their own k-mesh, these sums have 0.47 states per eV and atom at the Fermi level.", "The resistivity times λ is 23.6 × 10⁻¹⁶ Ω m² along b, 25.5 at 6° from the normal to the ab plane and 48.5 at 6° from a, with a harmonic mean of 29.4."]}, "run_times": {"this_property": ["r²SCAN single point with band energies, 5 runs (10 atoms, 200 k-points): from 10 s (bands at 95 k-points) to 24 s (bands at 320 k-points) on 16 vCPUs (AMD EPYC), summing to 91 s.", "BoltzTraP2, band interpolation and Boltzmann transport, 3 runs (10 atoms, 4 bands): from 3 s (248 irreducible k-points) to 6 s (632 irreducible k-points) on 4 vCPUs, summing to 14 s.", "Together these used 25 vCPU-minutes."]}}